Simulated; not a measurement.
{"formula": "BiVO4", "space_group": "I4_1/a", "property": "point defect", "of": {"defect": "interstitial Bi"}, "method": {"name": "r²SCAN supercell at one k-point, searched from several starting structures in PBEsol, relaxed in VASP, given its energies by single points in our DFT code, corrected for its size, and set against HSE06's band edges", "program": "VASP 6.6.1 for the supercells' structures, with our DFT code for their energies, our DFT code for the band edges and the permittivity, and pydefect 0.10.1 for the correction", "known_error": "This sort of defect wasn't checked systematically, but donors' levels deeper than 0.1 eV were 0.4 eV from measured ones on average, and anion vacancies' 0.6 eV; formation energies were 0.5 eV off for Schottky and Frenkel pairs, nearly all in halides, and a like calculation of neutral oxygen vacancies was 0.8 eV off. All those tests but the oxygen vacancies' had VASP's energies for the supercells, and not our DFT code's. The cells weren't relaxed again in our DFT code, which would usually change the energies only slightly. A capture's relaxation and emission peak are more sensitive to that."}, "notes": ["Charges from +3 to +1 were calculated, in a supercell of 60 atoms whose images lie 10.0 Å apart. There, at one mean-value k-point, away from Γ, VASP relaxed twelve defect structures with PBEsol, and then, with r²SCAN, the best at each charge that the defect held. A relaxation stops, often at its first step in the second functional, once it is predicted to gain under 4 meV more in the first or 8 meV in the second, and that gain is counted. One that runs out of steps may have up to 50 meV left. The size correction (after Kumagai and Oba) uses a static permittivity of 67 to 90 by axis.", "The remaining notes are on the crystal's structure and ground state.", "With spin–orbit coupling a gap in r²SCAN is usually too narrow, so it needn't be nearer the real one than the gap without."], "caution": "Some of these results are doubtful; see the notes after them.", "structure": {"origin_choice": 2, "cell": {"a": 5.121, "c": 11.621}, "sites": [["Bi", "4a", 0, 0.25, 0.125], ["V", "4b", 0, 0.25, 0.625], ["O", "16f", 0.1391, 0.0011, 0.7037]], "relaxed_in": "r²SCAN", "starting_structure": "a calculated one from the Materials Project"}, "values": {"host_band_gap_eV": 3.29, "stable_charges": null, "transition_levels": [{"charges": "+3/+2", "above_valence_band_eV": 2.57, "below_conduction_band_eV": 0.72, "kind": "electron localised at the defect"}, {"charges": "+2/+1", "above_valence_band_eV": null, "below_conduction_band_eV": null}, {"charges": "+1/0", "above_valence_band_eV": null, "below_conduction_band_eV": null}], "formation_energy_with_fermi_level_at_valence_band_top_eV": {"+3": -2.92, "+2": -0.35, "+1": 2.42, "0": null}, "formation_energy_with_fermi_level_in_mid_gap_eV": 2.01, "growth_for_these_energies": {"favours_the_defect": "most", "chemical_potentials_from_elements_at_0_K_eV": {"Bi": 0.0}, "in_equilibrium_with": ["elemental Bi"]}, "opposite_growth": {"chemical_potentials_from_elements_at_0_K_eV": {"Bi": -2.38}, "in_equilibrium_with": ["O₂ gas at 1000 K and 1 bar", "solid V₂O₅ from our own calculations"], "adds_to_formation_energy_eV": 2.38}, "unpaired_electrons": {"+3": 0, "+2": 1, "+1": 0}, "capture_of_a_carrier": {"charge_before": 2, "captures": "hole", "zero_phonon_line_eV": 2.57, "relaxation_energy_eV": 0.8, "mean_phonon_energy_meV": 75, "huang_rhys_factor": 10.6, "classical_barrier_to_nonradiative_capture_eV": 0.98, "emission_peak_if_radiative_eV": 1.77, "emission_width_at_300_K_eV": 0.61}}, "ground_state": {"method": "r²SCAN", "program": "our DFT code", "energy_above_hull_meV_per_atom": 0, "magnetic_order": "none"}, "notes_on_the_results": {"notes": ["Aligned by the mean electrostatic potential, HSE06's valence-band top lies 0.46 eV below r²SCAN's, and its conduction-band bottom 0.42 eV above r²SCAN's, whose gap is 2.41 eV with the supercell's settings. These values leave out spin–orbit coupling, which narrows the ground state's gap by 0.14 eV. Unless it is said below, a deep level stays put while those edges move, so its depth changes by that edge's shift.", "The formation energies and levels are from single points in our DFT code with r²SCAN, at the same k-point, on the structures that VASP relaxed: the perfect cell's and the defect's at charges of +3, +2 and +1, and also as the trapped electron distorts it. The elements' energies are our DFT code's too, as the chemical potentials are. The structures, the spins, the orbitals that decide which states count, the band masses and the relaxation that follows a capture are VASP's. So are r²SCAN's own gap and band edges above, and the energy by which the perfect crystal traps a carrier, which therefore compares only roughly with the energies here.", "At the level (+3/+2) the electron is localised on a single V (one with 5 O neighbours). Its energy is taken from the orbital that it fills, in the distorted cell with that orbital empty, since r²SCAN would spread it out, and moves with the conduction-band bottom from r²SCAN to HSE06. The level (+2/+1) isn't settled, since if the localised electron comes out too deep, it comes out too near the conduction band. The crossing (+3/+1) doesn't depend on that, and lies 2.67 eV above the valence-band top. The level (+1/0) isn't settled: at a charge of 0, its electron might trap itself in so polar a crystal, and no distortion that would trap it was calculated. It isn't known whether the defect can turn negative.", "At a charge of +3, it has 5 O at 2.08 to 2.37 Å, and one V atom has moved 1.4 Å away from it. At a charge of +1, it has 5 O at 2.20 to 2.53 Å, and one Bi atom has moved 1.5 Å away from it. At a charge of +2 the defect has the localised electron. 72% of its orbital is on one V. The V's 5 bonds to O, of 1.70 to 2.04 Å, change by between −0.04 and +0.10 Å.", "At a charge of +2 the defect can capture a hole from the valence-band top, which frees 2.57 eV. The atoms then move, by 2.5 amu^½ Å in mass-weighted distance, and give 0.80 eV to phonons, so the emission peaks at 1.77 eV. Of that relaxation, 0.46 eV is the correction for the cell's size, mostly for the ions' polarisation beyond it. The motion and its forces are only those within the cell. By the forces that set off that motion, the phonons' mean energy is 75 meV, and so the Huang–Rhys factor is 11. That makes the band 0.58 eV wide at half its height in the cold, and 0.61 eV at 300 K. The two states' parabolas cross 0.98 eV up, which is the classical barrier to capture without light. Any error in HSE06's gap passes into these energies. Stiff modes rule the phonons' mean energy, so the Huang–Rhys factor is a lower bound. In our tests in GaN, this method's emission peaks were 0.15 to 0.9 eV too low.", "These further numbers aren't settled. With a calculated band mass of 1.1 free-electron masses, a hydrogen-like model would bind the electron at a charge of 0 by under 0.01 eV.", "A separate search, for the crystal's doping limits, found this defect lower, with a formation energy at the valence-band top of −4.02 eV at a charge of +5 (for a charged state, that is VASP's energy plus the two codes' difference in this study). So which charges are stable isn't settled, nor is any level or energy that this undercuts. By this method an electron also traps itself in the perfect crystal, by 0.42 eV, so no more than the rest of its depth binds it to the defect.", "These numbers aren't settled, and are only for information. The charges that came out stable are +3, +2, +1 and 0. With the Fermi level at the valence-band top, the formation energy came out at 5.71 eV or less at a charge of 0. A bound isn't a run's energy, but that of the next charge with a weakly bound carrier added. Counted from the valence-band top, the runs put the level (+2/+1) at 2.78 eV.", "O₂ is taken as no richer than at 1000 K and 1 bar, and all else is at 0 K. With the Fermi level less than 0.97 eV above the valence-band top its energy is below zero, so it would form until it had pushed the Fermi level back.", "The charge +2 is stable by only 0.11 eV, which is within this method's error, so it may not be stable at all. Only its likeliest places were calculated, so a lower one may have been missed. Only the nearest neighbours are listed, so longer bonds may be left out. In such a compound of Bi and V, HSE06's gap may be too wide as well as too narrow, and the levels' depths err with it. The edges' error also passes into the formation energies of charged states, and of those with a shallow or localised carrier.", "The remaining notes are on the crystal's structure and ground state.", "The crystal's relaxation began in space group C2/c with 12 atoms in the primitive cell, and ended within 0.03 Å of the higher symmetry of space group I4_1/a.", "Without spin–orbit coupling, a wide gap in r²SCAN of an oxide of Bi is typically within about 10% of the measured edge of absorption."]}, "run_times": {"this_property": ["Our DFT code, r²SCAN single point, 7 runs: from 6 s (12 atoms, 75 k-points) to 55 s (61 atoms, 1 k-point, spin-polarised, charged cell) on 4 vCPUs, summing to 3.2 min.", "Our DFT code, r²SCAN single point with band energies (12 atoms, 75 k-points, bands at 125 k-points): 9 s on 16 vCPUs (AMD EPYC).", "Our DFT code, r²SCAN single point with band energies, 2 runs (12 atoms, 128 k-points): 12 s (bands at 4 k-points) and 13 s (bands at 15 k-points) on 4 vCPUs.", "Our DFT code, HSE06 single point with band energies (12 atoms, 75 k-points, bands at 7 k-points): 92 s on 16 vCPUs (AMD EPYC).", "Our DFT code, r²SCAN DFPT Γ-point phonons, permittivity and Born charges with their ground state (12 atoms, 96 k-points, further k-points of its own for the field's response): 28 s on 16 vCPUs (AMD EPYC).", "Our DFT code, r²SCAN DFPT Γ-point phonons with their ground state (12 atoms, 384 k-points): 54 s on 16 vCPUs (AMD EPYC).", "pydefect, finite-size charge corrections, 24 runs: 2 to 3 s each on 4 vCPUs (AMD EPYC), summing to 63 s.", "Its runs, timed or not, include those on the perfect crystal, and any on an element, but not those behind its hull of competing phases."]}}